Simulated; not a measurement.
{"material": "amorphous SiO₂/largely crystalline HfO₂ with an oxide layer of 75% Sr and 25% Sc", "family": "dipole layers between amorphous silica and largely crystalline hafnia", "design": {"dopant": "Sc", "codopant": "Sr", "share": 75}, "added_cations_1e14_per_cm2": {"Sc": 1.81, "Sr": 5.44}, "method": "Learned potentials made this structure. NEP89 quenched the two films, and PET-MAD relaxed them, and then, with every mass set to 25 u, melted the middle of the stack at 5000 K, held it at 3200 K for 4.5 ps, cooled it to 1400 K in 9 ps and then to 100 K, and relaxed it. r²SCAN at 500 eV (PAW, Γ point, dipole correction) then relaxed it for up to 12 steps, towards 0.12 eV/Å. Atoms tagged 0 stayed where the potentials put them, and those tagged 2 moved as one body. The undoped stacks' and crystalline oxides' values were calculated beforehand in the DFT code, with the same PAW files. A threshold shift is the vacuum step of a blank, which is the same stack with a layer of HfO₂, less this stack's.", "check_against_measurements": "This method missed its check: for six elements, differences between mean shifts were 0.32 V off, where 0.25 was allowed and predicting no change gives 0.44. That supports a large change's direction, and not its size. The other quantities are unchecked. Measured with Sc alone, in other stacks: −0.05 V for a whole film of its oxide, with fixed charge taken out (Adachi et al., ECS Transactions 11(4), 157, 2007). Measured with Sr alone, in other stacks: the most negative of five caps of unknown dose (Kirsch et al., Applied Physics Letters, 2008), whose shifts were 0.25 to 0.6 V in size (Sivasubramani et al., VLSI Symposium 2007).", "limits": "There is no silicon channel, gate metal or fixed charge, and the layer was put at the interface by hand. The potentials have no explicit long-range electrostatics. PET-MAD's energies favour large dipoles more than r²SCAN's do, so it probably exaggerates differences between layers. The slab's free faces can set its gap. The melt's height is fixed by an assumed volume for each oxide, which the added thickness mostly repeats.", "note": "This is one small glass. Its step scatters from glass to glass by 0.6 to 1.2 V, depending on the layer, so only the mean of many is a prediction. A state's shares are as the DFT code divides it among the atoms, and another division would give other shares.", "zero_of_the_shifts": "The blank only adds HfO₂ to HfO₂, which should shift nothing, yet its vacuum step lies 0.26 ± 0.05 V from that of the stack with no layer, for an unknown cause. So the zero of these shifts is unsure by about that much, and those from the blank were mostly more negative than the measured ones.", "threshold_shift_of_all_cells_V": {"mean": -0.955, "standard_error": 0.077, "cells": 127, "mean_from_the_stack_with_no_layer": -0.691}, "r2SCAN": {"vacuum_step_hafnia_less_silica_eV": -0.54, "slab_gap_eV": 4.397, "highest_filled_state_shares": {"O": 0.94, "Si": 0.0, "Hf": 0.03, "Sr": 0.02, "Sc": 0.0}, "lowest_empty_state_shares": {"O": 0.39, "Si": 0.0, "Hf": 0.61, "Sr": 0.0, "Sc": 0.0}, "threshold_shift_V": -1.049, "largest_force_left_eV_per_angstrom": 1.205, "dopants": {"Sc": {"effective_coordination_number": 4.05, "oxygen_bond_angstrom": 2.014, "share_of_its_oxygens_on_Si": 0.62, "share_of_its_oxygens_on_Hf": 0.25}, "Sr": {"effective_coordination_number": 5.31, "oxygen_bond_angstrom": 2.489, "share_of_its_oxygens_on_Si": 0.42, "share_of_its_oxygens_on_Hf": 0.58}}, "Si_O_Si_bridges": 44, "oxygens_on_one_Si": 8, "O_O_bonds": 0}, "structure_from_the_learned_potentials": {"cell_angstrom": [10.5, 10.5, 29.0], "elements": "O Si O O Si O O O O O O O Si Si O O Si Si O O Si O O O O O O Si Si O Si Si O Si Si Si O Si O O O Si Si O O O O O Si Si O O Si Si O O O O O O Si O O O O Si O O O O Si O O O O Hf O O Hf O O O O O O O Hf O O O O O O Hf O O O O Hf O O O Hf Hf O O Hf Hf O O O O O O O O Hf O Hf O Hf Hf O Hf O Hf O Hf O Hf Hf O Hf O O Hf O Hf Hf O O Hf O Hf O O O Sr O Sc Sr Sr Sr O O Sr Sr O Sc O O", "tags": "11101010001001110000010010011111101100010101111100010010000101001011001012222211221111222121212211221211112221111112122212222121211121212221121111111111111111111", "positions_angstrom": [[2.902, 5.157, 10.733], [0.708, 7.193, 11.422], [0.238, 1.536, 10.493], [10.174, 3.996, 5.366], [4.94, 0.853, 13.721], [6.128, 1.006, 5.844], [5.969, 1.5, 10.499], [4.032, 7.667, 8.467], [0.287, 7.834, 7.682], [8.171, 8.088, 8.031], [5.284, 10.043, 12.785], [9.475, 1.37, 5.757], [5.433, 10.312, 6.738], [3.404, 4.006, 9.664], [9.691, 8.797, 10.012], [9.179, 0.176, 11.843], [9.619, 8.668, 8.431], [2.504, 10.096, 6.999], [2.319, 4.42, 5.744], [2.261, 8.677, 6.197], [0.765, 8.012, 6.137], [6.954, 6.897, 10.146], [1.303, 0.606, 6.626], [10.314, 9.224, 5.526], [7.859, 8.543, 12.001], [5.412, 8.695, 6.42], [7.575, 3.194, 5.668], [2.292, 4.934, 12.236], [4.335, 8.846, 12.256], [4.801, 3.623, 10.296], [6.875, 7.275, 11.729], [9.093, 1.416, 10.786], [10.355, 4.09, 9.872], [4.936, 7.294, 7.163], [5.508, 2.74, 11.481], [0.859, 3.021, 10.526], [6.409, 2.52, 7.97], [6.594, 1.3, 9.031], [6.242, 6.45, 7.61], [2.285, 2.832, 9.808], [8.523, 5.543, 8.59], [9.271, 9.115, 11.527], [10.264, 0.127, 6.411], [8.182, 1.115, 9.482], [1.155, 3.689, 12.013], [1.553, 6.346, 12.551], [3.051, 8.676, 13.168], [5.322, 7.523, 12.149], [9.132, 2.937, 6.074], [0.816, 5.0, 5.998], [6.099, 10.469, 8.221], [1.748, 7.726, 10.224], [6.217, 2.586, 6.345], [9.75, 4.507, 8.463], [9.861, 6.332, 11.281], [9.269, 3.171, 7.678], [0.504, 5.069, 7.596], [4.152, 6.164, 6.286], [0.719, 6.55, 5.434], [3.893, 9.15, 10.696], [3.755, 4.588, 6.517], [2.979, 4.477, 13.597], [2.544, 9.824, 8.592], [3.454, 4.271, 8.081], [0.12, 8.554, 12.31], [7.463, 6.754, 8.603], [4.509, 2.018, 12.56], [8.752, 2.737, 11.555], [3.888, 0.28, 6.597], [4.923, 3.544, 6.018], [3.026, 8.523, 9.489], [9.679, 10.195, 7.873], [1.596, 2.078, 17.781], [2.897, 2.39, 21.614], [0.172, 2.382, 21.809], [4.301, 7.631, 22.104], [2.93, 0.633, 23.565], [8.181, 0.634, 23.566], [0.25, 4.153, 18.004], [6.142, 1.315, 14.635], [0.165, 5.878, 21.813], [8.175, 4.132, 23.58], [1.332, 9.242, 18.173], [6.61, 9.318, 18.111], [4.283, 2.394, 17.971], [3.827, 5.378, 17.73], [9.548, 4.128, 22.105], [2.925, 4.13, 23.575], [0.491, 0.627, 23.624], [1.625, 4.053, 19.479], [2.889, 5.876, 21.617], [6.88, 4.049, 19.489], [8.139, 5.876, 21.619], [8.141, 5.697, 19.461], [8.148, 2.392, 21.619], [0.172, 9.376, 21.805], [6.511, 6.218, 18.311], [1.171, 6.418, 18.481], [1.639, 2.381, 23.197], [8.178, 7.629, 23.57], [0.862, 1.883, 14.436], [5.737, 7.636, 23.634], [6.606, 7.656, 16.945], [0.311, 0.624, 18.415], [1.663, 0.659, 19.876], [9.377, 4.09, 19.965], [4.301, 4.132, 22.104], [6.89, 2.384, 23.201], [5.418, 9.381, 21.813], [6.888, 0.675, 19.836], [9.42, 0.67, 19.962], [7.382, 6.198, 12.8], [8.91, 7.646, 19.8], [4.12, 4.106, 19.991], [3.696, 7.652, 19.883], [0.487, 7.63, 23.629], [5.431, 4.224, 17.982], [5.741, 0.632, 23.627], [9.553, 7.627, 22.101], [5.734, 4.132, 23.633], [8.135, 9.552, 19.469], [4.307, 0.634, 22.1], [2.926, 7.629, 23.572], [6.885, 5.882, 23.205], [5.422, 2.385, 21.812], [8.052, 2.395, 19.416], [5.415, 5.884, 21.818], [2.92, 9.486, 19.399], [2.896, 9.38, 21.616], [2.852, 5.799, 19.384], [10.345, 7.7, 17.504], [9.327, 5.627, 17.836], [1.638, 9.377, 23.197], [0.9, 4.253, 16.151], [8.148, 9.38, 21.617], [2.829, 2.41, 19.467], [0.484, 4.128, 23.631], [9.558, 0.629, 22.099], [6.888, 9.381, 23.199], [4.194, 0.651, 19.966], [9.396, 9.648, 17.899], [1.634, 5.876, 23.201], [8.442, 7.603, 16.311], [5.488, 0.664, 18.347], [6.83, 2.107, 17.751], [5.285, 7.509, 15.571], [9.535, 2.404, 17.945], [7.721, 2.704, 15.55], [5.941, 4.273, 16.095], [8.44, 4.565, 12.139], [1.689, 0.321, 12.893], [9.532, 6.957, 14.267], [3.097, 8.685, 15.67], [4.0, 9.877, 17.742], [6.466, 3.758, 12.267], [2.985, 2.594, 15.826], [5.274, 5.496, 14.106], [0.7, 7.774, 15.812], [0.596, 3.714, 14.263], [9.24, 4.412, 13.936], [3.556, 0.592, 14.544]]}, "structure_after_r2SCAN": {"cell_angstrom": [10.5, 10.5, 29.0], "elements": "O Si O O Si O O O O O O O Si Si O O Si Si O O Si O O O O O O Si Si O Si Si O Si Si Si O Si O O O Si Si O O O O O Si Si O O Si Si O O O O O O Si O O O O Si O O O O Si O O O O Hf O O Hf O O O O O O O Hf O O O O O O Hf O O O O Hf O O O Hf Hf O O Hf Hf O O O O O O O O Hf O Hf O Hf Hf O Hf O Hf O Hf O Hf Hf O Hf O O Hf O Hf Hf O O Hf O Hf O O O Sr O Sc Sr Sr Sr O O Sr Sr O Sc O O", "tags": "11101010001001110000010010011111101100010101111100010010000101001011001012222211221111222121212211221211112221111112122212222121211121212221121111111111111111111", "positions_angstrom": [[2.697, 5.159, 10.599], [0.658, 7.145, 11.294], [0.206, 1.485, 10.356], [10.174, 3.996, 5.366], [4.818, 0.836, 13.799], [6.128, 1.006, 5.844], [5.867, 1.556, 10.449], [4.032, 7.667, 8.467], [0.287, 7.834, 7.682], [8.171, 8.088, 8.031], [5.225, 10.118, 12.818], [9.475, 1.37, 5.757], [5.433, 10.312, 6.738], [3.321, 4.014, 9.643], [9.782, 8.85, 9.992], [9.309, 0.156, 11.905], [9.619, 8.668, 8.431], [2.504, 10.096, 6.999], [2.319, 4.42, 5.744], [2.261, 8.677, 6.197], [0.765, 8.012, 6.137], [6.906, 6.777, 10.098], [1.303, 0.606, 6.626], [10.314, 9.224, 5.526], [7.7, 8.762, 11.638], [5.412, 8.695, 6.42], [7.575, 3.194, 5.668], [2.252, 4.929, 12.14], [4.31, 8.914, 12.219], [4.662, 3.686, 10.395], [6.892, 7.36, 11.611], [9.138, 1.41, 10.851], [10.311, 4.03, 9.884], [4.936, 7.294, 7.163], [5.54, 2.817, 11.451], [0.85, 2.94, 10.498], [6.409, 2.52, 7.97], [6.594, 1.3, 9.031], [6.242, 6.45, 7.61], [2.256, 2.8, 9.741], [8.523, 5.543, 8.59], [9.258, 9.114, 11.48], [10.264, 0.127, 6.411], [8.142, 1.117, 9.594], [1.194, 3.572, 12.025], [1.416, 6.271, 12.466], [3.114, 8.535, 13.176], [5.343, 7.651, 11.939], [9.132, 2.937, 6.074], [0.816, 5.0, 5.998], [6.099, 10.469, 8.221], [1.757, 7.732, 10.205], [6.217, 2.586, 6.345], [9.75, 4.507, 8.463], [9.857, 6.283, 10.992], [9.269, 3.171, 7.678], [0.504, 5.069, 7.596], [4.152, 6.164, 6.286], [0.719, 6.55, 5.434], [3.86, 9.237, 10.678], [3.755, 4.588, 6.517], [3.221, 4.603, 13.288], [2.544, 9.824, 8.592], [3.454, 4.271, 8.081], [-0.02, 8.37, 12.286], [7.463, 6.754, 8.603], [4.829, 2.179, 12.789], [8.9, 2.684, 11.746], [3.888, 0.28, 6.597], [4.923, 3.544, 6.018], [3.027, 8.542, 9.492], [9.679, 10.195, 7.873], [1.842, 2.995, 17.026], [3.195, 3.103, 20.841], [0.469, 3.094, 21.036], [4.599, 8.344, 21.331], [3.227, 1.346, 22.792], [8.479, 1.346, 22.793], [0.522, 4.792, 17.349], [5.833, 1.18, 15.011], [0.463, 6.591, 21.04], [8.473, 4.845, 22.807], [1.515, 9.916, 17.453], [6.844, 9.96, 17.437], [4.514, 3.046, 17.304], [4.104, 6.15, 16.951], [9.846, 4.841, 21.332], [3.223, 4.843, 22.802], [0.788, 1.34, 22.851], [1.907, 4.809, 18.812], [3.187, 6.589, 20.844], [7.166, 4.743, 18.788], [8.436, 6.589, 20.846], [8.425, 6.379, 18.691], [8.446, 3.105, 20.846], [0.47, 10.089, 21.032], [6.829, 6.796, 17.451], [1.516, 7.186, 17.714], [1.937, 3.094, 22.424], [8.476, 8.342, 22.797], [0.336, 1.742, 14.953], [6.035, 8.349, 22.861], [6.917, 8.356, 16.233], [0.515, 1.394, 17.437], [1.864, 1.42, 18.973], [9.679, 4.826, 19.184], [4.599, 4.845, 21.331], [7.188, 3.097, 22.428], [5.716, 10.094, 21.04], [7.114, 1.368, 19.043], [9.703, 1.378, 19.162], [7.49, 6.359, 12.694], [9.211, 8.349, 18.983], [4.43, 4.828, 19.195], [3.958, 8.361, 19.136], [0.785, 8.342, 22.856], [5.664, 4.854, 17.331], [6.039, 1.345, 22.854], [9.851, 8.34, 21.328], [6.032, 4.845, 22.86], [8.387, 10.3, 18.728], [4.605, 1.347, 21.328], [3.224, 8.342, 22.799], [7.183, 6.594, 22.432], [5.72, 3.098, 21.038], [8.284, 3.062, 18.664], [5.712, 6.597, 21.045], [3.105, 10.218, 18.698], [3.194, 10.093, 20.843], [3.135, 6.519, 18.65], [10.534, 8.46, 16.933], [9.647, 6.348, 17.058], [1.936, 10.09, 22.424], [0.825, 4.852, 15.348], [8.446, 10.092, 20.844], [3.061, 3.102, 18.729], [0.782, 4.841, 22.858], [9.856, 1.342, 21.326], [7.186, 10.094, 22.426], [4.43, 1.338, 19.202], [9.578, 10.388, 17.125], [1.932, 6.589, 22.428], [8.739, 8.309, 15.64], [5.699, 1.279, 17.477], [7.072, 2.805, 17.024], [5.56, 8.057, 14.956], [9.783, 3.143, 17.254], [7.435, 2.896, 14.658], [5.822, 4.486, 15.384], [8.477, 4.695, 11.855], [1.144, -0.205, 13.752], [9.936, 6.661, 14.331], [3.314, 8.584, 15.649], [4.202, 10.428, 17.095], [6.604, 3.855, 12.032], [3.487, 3.186, 15.17], [5.149, 6.002, 13.81], [0.907, 8.366, 15.22], [0.274, 3.425, 14.089], [9.128, 4.424, 13.679], [3.311, 0.771, 14.352]]}, "run_times": ["melt and quench of 2 cells with the learned potential PET-MAD, 64 runs (161 atoms): 1,983 to 5,101 s each on 4 vCPUs (AMD EPYC, Intel Xeon).", "r²SCAN relaxation, 127 runs (161 atoms): 94 to 748 s each on 16 vCPUs (AMD EPYC, Intel Xeon).", "HSE06 single point, 4 runs (161 atoms): 388 to 964 s each on 16 vCPUs (AMD EPYC, Intel Xeon)."]}